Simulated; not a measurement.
{"material": "Ruddlesden–Popper Sr₃Ti₂O₇, as a (001) film clamped to the lattice of LaNiO₃", "wanted": "its permittivity, soft modes and gap, as a capacitor's dielectric", "series": ["Ruddlesden–Popper Srₙ₊₁TiₙO₃ₙ₊₁, as a (001) film clamped to the lattice of LaNiO₃: n changes", "Ruddlesden–Popper Sr₃Ti₂O₇, as a (001) film clamped to the lattice of an electrode: the electrode changes"], "method": "Plane-wave PAW DFT in VASP 6.6.1 (a patched build, r10), at 0 K and without spin, in a neutral periodic cell, Sr₆Ti₄O₁₄. It has a cutoff of 600 eV, mostly the GW potentials, a correction for Pulay stress, and 16 k-points, moved a quarter of a step off Γ. The learned potential PET-MAD searched for distortions from 33 shaken starts, and PBEsol relaxed its lowest 3 minima and went on from the lowest. Each functional relaxed the atoms and the lattice itself, and went on downhill wherever a vibration at Γ was unstable, alone or with a strain, whose stiffness was taken from the learned potential. So only distortions with this cell's period were tried. The film is a bulk cell with no surfaces, which can stretch and shear out of its plane. Its strain is counted from the stress-free cell's lattice in the same functional, made tetragonal at its own volume, and is positive in tension. The electrode gives only its lattice, which is relaxed in that functional without spin. The misfit is between the two crystals' lattices, each averaged to its ideal phase's symmetry. Force constants are by central differences: along all 69 directions in PBEsol, and along the soft and polar ones (14 in r²SCAN+rVV10 and 14 in the LDA) in the others, with PBEsol's between the rest. Optical permittivities and Born charges are by perturbation theory, which VASP doesn't have for meta-GGAs. So each permittivity that is labelled r²SCAN+rVV10 has that functional's structure and forces, but PBEsol's optical part and Born charges on that structure. For fields of 1 MV/cm, the atoms are relaxed at fixed strain under the field's forces on their zero-field Born charges, with the symmetry that the field leaves. Gaps are on a finer mesh through Γ. A hybrid's is for the r²SCAN+rVV10 structure, as PBEsol's gap there plus the hybrid's change from it on a coarse mesh. The dielectric-dependent hybrid is PBE0 with its share of exact exchange set to 1 over PBEsol's mean optical permittivity there.", "definitions": "Permittivities are relative and at fixed strain, for one domain with classical ions at 0 K, and have no part from moving walls, hopping defects or carriers. a, b and c are the conventional axes of the ideal Ruddlesden–Popper structure, as this cell deforms them. Where it shears them, values along a, b and c are along the three perpendicular directions that lie nearest to them. A mean is a third of the trace. A numerical range is for every force constant being 0.1 eV/Å² stiffer or softer, and a permittivity is given as over a value where a direction that carries a dipole is too flat to resolve. The permittivity between two fields is the change in electric displacement over the change in field, each applied to the relaxed cell. An axis's soft mode is the lowest transverse vibration that gives at least a tenth of the ions' permittivity along it, or else the one that gives most. Where several give about a tenth, a slight change in the forces can change which that is. Even with no strain, a film's plane can split equal vibrations, and so their share. A negative frequency is an imaginary one. A polar distortion is one that allows a polarisation which the ions on their ideal sites wouldn't, and may be only a dopant's off-centring. Shifts are from the nearest ideal sites, less the anions' mean shift. Their polarisation has no part from the electrons, and includes that of the atoms that move around a dopant or vacancy, which isn't ferroelectricity. Space groups hold within 0.012 Å, and coordinations are Hoppe's effective ones. A cell's framework is the bonds of the cations on Ti's sites, up to 1.3 times each one's mean length. The cell counts as its phase while it keeps most of the ideal framework's bonds, gains few others, and keeps roughly its shape, so it may be tilted, distorted, or rebuilt around a dopant.", "known_errors": ["Against measurements, where the first method is judged by marks that were set beforehand. In these checks alone, a cell with any polar distortion counts as having a 1/ε of 0, since none of the measured crystals is ferroelectric.", "1/ε of titanates and KTaO₃ at room temperature, in r²SCAN+rVV10, PBEsol and the LDA: 5 values are off by a mean 46%, 61% and 32%, or with signs −43%, −61% and −12% (mark 20%). That misses. Scored again afterwards, with each polar cell's own permittivity: 5 values are off by a mean 36%, 42% and 32%, or with signs −33%, −41% and −12%.", "1/ε of rutile, titanates and BaZrO₃ under 50 K, in r²SCAN+rVV10, PBEsol and the LDA: 6 values are off by a mean 32%, 49% and 31%, or with signs −27%, −49% and −2.7% (mark 20%). That misses.", "1/ε between undoped oxides or their axes, in r²SCAN+rVV10, PBEsol and the LDA: 20 changes are off by 23%, 24% and 26% of their mean size (mark 50%); the sign is right in 20, 20 and 20 of 20 (mark 80%). That passes. Scored again afterwards, with each polar cell's own permittivity: 20 changes are off by 24%, 26% and 26% of their mean size; the sign is right in 20, 19 and 20 of 20.", "Whether a crystal, alloy or strained film is ferroelectric when cold, in r²SCAN+rVV10, PBEsol and the LDA: it's right in 17, 15 and 17 of 19 (mark 80%). That passes.", "Anatase's soft mode under strain, with no measurement on strained rutile, in r²SCAN+rVV10, PBEsol and the LDA: 3 changes are off by 113%, 121% and 62% of their mean size (mark 50%); the sign is right in 3, 3 and 3 of 3 (mark 100%). That misses.", "SrTiO₃'s permittivity between ±1 MV/cm at room temperature, from a fit that is probably extrapolated, and which of two directions in rutile a field lowers more, in r²SCAN+rVV10, PBEsol and the LDA: 1 value is off by 39%, 54% and 17%, or with signs 39%, 54% and 17% (mark 30%); the sign is right in 1, 1 and 1 of 1 (mark 100%). That misses.", "Undoped oxides' soft modes at room temperature, in r²SCAN+rVV10, PBEsol and the LDA: 11 values are off by a mean 17%, 27% and 15%, or with signs −14%, −27% and −9% (mark 15%). That misses.", "Lattice constants from rutile to RuO₂, IrO₂ and SnO₂, in r²SCAN+rVV10, PBEsol and the LDA: 6 changes are off by 10%, 17% and 16% of their mean size (mark 20%); the sign is right in 6, 6 and 6 of 6 (mark 100%). That passes.", "Undoped oxides' lattice constants at room temperature, in r²SCAN+rVV10, PBEsol and the LDA: 12 values are off by a mean 0.2%, 0.3% and 1.2%, or with signs −0.2%, −0.3% and −1.2% (mark 0.5%). That passes.", "Undoped oxides' optical permittivity, which for the first method is PBEsol's on its structure, in r²SCAN+rVV10, PBEsol and the LDA: 7 values are off by a mean 15%, 16% and 15%, or with signs 15%, 16% and 15% (mark 10%). That misses.", "Undoped oxides' gaps, mostly optical ones, in HSE06, the dielectric-dependent hybrid, r²SCAN+rVV10, PBEsol and the LDA: 18 values are off by a mean 8%, 6%, 29%, 42% and 40%, or with signs −2.6%, 3.0%, −29%, −42% and −40% (mark 10%); 11 changes are off by 38%, 20%, 38%, 48% and 43% of their mean size (mark 50%); the sign is right in 10, 11, 10, 9 and 10 of 11 (mark 80%). That passes.", "A ferroelectric cell's permittivity is that of one frozen domain. So a dopant or strain that makes it more polar can lower it here, and yet raise it at room temperature, by bringing the Curie point nearer. No such permittivity has a check against measurements.", "A finer k-mesh moved a soft mode's force constant by up to 0.1 eV/Å² in rutile, anatase and SrTiO₃, which is about 3% of a permittivity of 100, and 30% of one of 1,000. Equivalent axes can differ by as much. Four cases were repeated whole on finer meshes, which moved their gaps by under 1%.", "In the first 63 repeats in Quantum ESPRESSO, with other potentials, PBEsol's 1/ε differed by a median 3%. Soft crystals differed more: KTaO₃'s permittivity was about 330 here and 2,500 there, and BaO's 109 and 75.", "The learned potential slightly favours polar forms. Of the first 135 cells that were searched again from another seed, two ended lower, by 1 and 4 meV per formula unit. "], "static_permittivity_normal_to_the_film": {"r²SCAN+rVV10": 35.1, "PBEsol": 37.1, "LDA": 32.8}, "static_permittivity_along_a_b_c": {"r²SCAN+rVV10": [60.6, 60.6, 35.1], "PBEsol": [71.1, 71.1, 37.1], "LDA": [59.8, 59.8, 32.8]}, "mean_static_permittivity": {"r²SCAN+rVV10": 52.1, "PBEsol": 59.8, "LDA": 50.8}, "optical_permittivity_along_a_b_c": {"PBEsol on the r²SCAN+rVV10 structure": [5.61, 5.61, 5.2], "PBEsol": [5.6, 5.6, 5.21], "LDA": [5.62, 5.62, 5.23]}, "normal to the film": {"static_permittivity's_numerical_range": {"r²SCAN+rVV10": [34.6, 35.8], "PBEsol": [36.5, 37.8], "LDA": [32.3, 33.2]}, "permittivity_between_fields_of_±1_MV_per_cm": {"r²SCAN+rVV10": 35.2, "PBEsol": 37.3, "LDA": 32.8}, "polarisation_gained_in_each_field_uC_per_cm2": {"r²SCAN+rVV10": [3.02, 3.02], "PBEsol": [3.21, 3.21], "LDA": [2.81, 2.81]}, "energy_stored_in_each_field_J_per_cm3": {"r²SCAN+rVV10": [1.51, 1.51], "PBEsol": [1.62, 1.62], "LDA": [1.41, 1.41]}}, "soft_mode_along_a_b_c_per_cm": {"r²SCAN+rVV10": [172, 172, 205], "PBEsol": [122, 122, 204], "LDA": [172, 172, 219]}, "its_share_of_the_ions'_permittivity": {"r²SCAN+rVV10": [0.19, 0.19, 0.39], "PBEsol": [0.11, 0.11, 0.41], "LDA": [0.16, 0.16, 0.35]}, "the_cell's_lowest_and_highest_optical_vibration_per_cm": {"PBEsol": [89, 857]}, "gap_eV": {"r²SCAN+rVV10": 2.56, "PBEsol": 2.2, "LDA": 2.23, "HSE06": 3.68, "dielectric-dependent hybrid": 3.81}, "dielectric-dependent_hybrid's_share_of_exact_exchange": 0.183, "space_group": {"r²SCAN+rVV10": "Ccce", "PBEsol": "Ccce", "LDA": "Ccce"}, "a_b_c_A": {"r²SCAN+rVV10": [3.806, 3.806, 20.652], "PBEsol": [3.796, 3.796, 20.652], "LDA": [3.759, 3.759, 20.48]}, "angles_deg": {"r²SCAN+rVV10": [90.0, 90.0, 90.0], "PBEsol": [90.0, 90.0, 90.0], "LDA": [90.0, 90.0, 90.0]}, "volume_per_formula_unit_A3": {"r²SCAN+rVV10": 149.55, "PBEsol": 148.76, "LDA": 144.67}, "mean_polar_shift_of_Ti_along_a_b_c_A": {"r²SCAN+rVV10": [0.0, 0.0, 0.0], "PBEsol": [0.0, 0.0, 0.0], "LDA": [0.0, 0.0, 0.0]}, "mean_angle_at_the_anions_that_join_octahedra_deg": {"r²SCAN+rVV10": 172.9, "PBEsol": 170.1, "LDA": 169.0}, "as_a_film": {"normal_along_a_b_c": [0.0, 0.0, 1.0], "electrode's_a_A": {"r²SCAN+rVV10": [3.806], "PBEsol": [3.796], "LDA": [3.759]}, "strain_of_a_that_sets_the_plane_percent": {"r²SCAN+rVV10": [-2.18], "PBEsol": [-2.34], "LDA": [-2.36]}, "mean_stress_in_the_plane_GPa": {"r²SCAN+rVV10": -7.1, "PBEsol": -6.7, "LDA": -7.0}, "energy_over_the_stress-free_cell_meV_per_formula_unit": {"r²SCAN+rVV10": 154.5, "PBEsol": 160.1, "LDA": 167.6}}, "what_explains_them_in_r²SCAN+rVV10": {"by_element": {"Sr": {"mean_bond_A": 2.664, "shortest_bond_A": 2.497, "coordination": 9.6, "largest_shift_A": 0.05, "mean_PBEsol_born_charge_along_a_b_c_e": [2.45, 2.45, 2.68]}, "Ti": {"mean_bond_A": 1.932, "shortest_bond_A": 1.908, "coordination": 5.9, "largest_shift_A": 0.03, "mean_PBEsol_born_charge_along_a_b_c_e": [7.3, 7.3, 5.56]}, "O": {"largest_shift_A": 0.14, "mean_PBEsol_born_charge_along_a_b_c_e": [-3.13, -3.13, -2.74]}}, "framework's_bonds": {"ideal": 24, "lost": 0, "new": 0}, "valence_edge": {"over_the_mean_potential_at_the_oxygen_cores_eV": 121.96, "elements'_shares": {"O": 0.97}}, "conduction_edge": {"over_the_mean_potential_at_the_oxygen_cores_eV": 124.52, "elements'_shares": {"Ti": 0.95}}}, "changes": {"from": "Ruddlesden–Popper Sr₃Ti₂O₇, as a (001) film at 0% biaxial strain", "1000 over the static permittivity normal to the film": {"r²SCAN+rVV10": -7.3, "PBEsol": -7.0, "LDA": -6.6, "methods_agree_on_the_sign": "yes"}, "1000 over the mean static permittivity": {"r²SCAN+rVV10": 9.3, "PBEsol": 9.5, "LDA": 8.6, "methods_agree_on_the_sign": "yes"}, "the permittivity between fields of ±1 MV/cm normal to the film": {"r²SCAN+rVV10": 7.3, "PBEsol": 7.8, "LDA": 5.8, "methods_agree_on_the_sign": "yes"}, "the gap, in eV": {"r²SCAN+rVV10": 0.21, "PBEsol": 0.28, "LDA": 0.32, "HSE06": 0.21, "dielectric-dependent hybrid": 0.2, "methods_agree_on_the_sign": "yes"}}, "r²SCAN+rVV10_structure": {"cell_A": [[3.806, 3.806, 0.0], [3.806, -3.806, 0.0], [-1.903, -1.903, -10.326]], "fractional_positions": {"Sr": "0.1859 0.5000 0.3718; 0.0000 0.5000 0.0000; 0.6859 0.0000 0.3718; 0.3141 0.0000 0.6282; 0.5000 0.0000 0.0000; 0.8141 0.5000 0.6282", "Ti": "0.4028 0.5000 0.8057; 0.0972 0.0000 0.1943; 0.9028 0.0000 0.8057; 0.5972 0.5000 0.1943", "O": "0.1351 0.2690 0.8082; 0.1731 0.7690 0.8082; 0.3068 0.5000 0.6135; 0.3649 0.2310 0.1918; 0.6351 0.2310 0.8082; 0.1932 0.0000 0.3865; 0.8068 0.0000 0.6135; 0.0000 0.0000 0.0000; 0.3269 0.7310 0.1918; 0.6731 0.7310 0.8082; 0.8269 0.7690 0.1918; 0.8649 0.2690 0.1918; 0.6932 0.5000 0.3865; 0.5000 0.5000 0.0000"}}, "run_times": ["a search with the learned potential PET-MAD, 3 runs (20 to 24 atoms): 75 to 127 s each on 16 vCPUs (AMD EPYC).", "PBEsol relaxation in VASP, 7 runs (20 to 24 atoms): 214 to 2,521 s each on 16 vCPUs (AMD EPYC, Intel Xeon).", "PBEsol forces on displaced atoms in VASP, 5 runs (24 atoms): 473 to 1,275 s each on 16 vCPUs (AMD EPYC, Intel Xeon).", "r²SCAN+rVV10 relaxation in VASP, 6 runs (20 to 24 atoms): 973 to 6,905 s each on 16 vCPUs (AMD EPYC, Intel Xeon).", "PBEsol permittivity and Born charges by perturbation theory in VASP, 3 runs (24 atoms): 1,225 to 2,142 s each on 16 vCPUs (AMD EPYC, Intel Xeon).", "r²SCAN+rVV10 forces on displaced atoms in VASP, 8 runs (24 atoms): 799 to 2,254 s each on 16 vCPUs (AMD EPYC).", "r²SCAN+rVV10 relaxation under constant forces in VASP (24 atoms): 1,278 s on 16 vCPUs (Intel Xeon).", "r²SCAN+rVV10 levels on a fine mesh in VASP (24 atoms): 283 s on 16 vCPUs (AMD EPYC).", "PBEsol relaxation under constant forces in VASP (24 atoms): 213 s on 16 vCPUs (Intel Xeon).", "PBEsol levels on a fine mesh in VASP, 3 runs (24 atoms): 107 to 179 s each on 16 vCPUs (AMD EPYC, Intel Xeon).", "LDA relaxation in VASP, 3 runs (20 to 24 atoms): 263 to 3,350 s each on 16 vCPUs (AMD EPYC, Intel Xeon).", "LDA forces on displaced atoms in VASP, 4 runs (24 atoms): 214 to 819 s each on 16 vCPUs (AMD EPYC).", "LDA permittivity and Born charges by perturbation theory in VASP (24 atoms): 967 s on 16 vCPUs (AMD EPYC).", "LDA relaxation under constant forces in VASP (24 atoms): 312 s on 16 vCPUs (Intel Xeon).", "LDA levels on a fine mesh in VASP (24 atoms): 125 s on 16 vCPUs (AMD EPYC).", "HSE06 single point in VASP, 2 runs (24 atoms): 593 to 643 s each on 32 vCPUs (AMD EPYC).", "dielectric-dependent hybrid single point in VASP (24 atoms): 541 s on 32 vCPUs (Intel Xeon)."]}